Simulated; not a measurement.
{"formula": "Sr2Pd2Au15", "space_group": "R-3m", "property": "plasma frequency and Fermi velocity", "method": {"name": "r²SCAN", "program": "The DFT code and BoltzTraP2 26.3.1", "known_error": "In our tests on 28 metals, its plasma frequencies missed the measured ones by 13% in the median and were mostly too high, most of all in the magnets Fe and FeSn, at 1.7 and 2.6 times the measured."}, "notes": ["BoltzTraP2 interpolated the bands from 3488 irreducible k-points. The sums over the Fermi surface are at 300 K, without spin–orbit coupling. The plasma frequency is Drude's, unscreened. All electrons are taken to have one mean free path λ, which isn't calculated. Correlations that make electrons heavier are left out."], "structure": {"cell": {"a": 9.603, "c": 13.991}, "sites": [["Sr", "6c", 0, 0, 0.3337], ["Pd", "6c", 0, 0, 0.0981], ["Au", "9d", 0.5, 0, 0.5], ["Au", "18f", 0.2991, 0, 0], ["Au", "18h", 0.1651, 0.8349, 0.4843]], "relaxed_in": "r²SCAN", "starting_structure": "a calculated one from the Alexandria database"}, "values": {"plasma_frequency_eV": 5.26, "rms_fermi_velocity_1e5_m_per_s": 8.59, "resistivity_times_mean_free_path_1e-16_ohm_m2": 15.9, "lowest_plasma_frequency_eV": 4.78, "highest_plasma_frequency_eV": 6.1, "resistivity_times_mean_free_path_along_best_axis_1e-16_ohm_m2": 12.0, "resistivity_times_mean_free_path_along_worst_axis_1e-16_ohm_m2": 19.0}, "ground_state": {"method": "r²SCAN", "program": "dft", "energy_above_hull_meV_per_atom": 23, "magnetic_order": "none"}, "notes_on_the_results": {"notes": ["The plasma frequency is 4.78 eV in the ab plane and 6.10 along c, with a root mean square of 5.26. On their own k-mesh, these sums have 0.28 states per eV and atom at the Fermi level.", "The resistivity times λ is 19.0 × 10⁻¹⁶ Ω m² in the ab plane and 12.0 along c, with a harmonic mean of 15.9."]}, "run_times": {"this_property": ["r²SCAN single point with band energies, 17 runs (19 atoms, 112 k-points): from 16 s (bands at 31 k-points) to 3.3 min (bands at 581 k-points) on 16 vCPUs, summing to 35 min.", "BoltzTraP2, band interpolation and Boltzmann transport, 5 runs (19 atoms): from 5 s (5 bands, 31 irreducible k-points) to 13 s (6 bands, 1,248 irreducible k-points) on 4 vCPUs (AMD EPYC), summing to 40 s.", "BoltzTraP2, band interpolation and Boltzmann transport (19 atoms, 6 bands, 3,488 irreducible k-points): 52 s on 32 vCPUs (AMD EPYC).", "Together these used 9.8 vCPU-hours."]}}